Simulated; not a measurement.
{"formula": "LiYF4", "space_group": "I4_1/a", "property": "dielectric response", "method": {"name": "r²SCAN perturbation theory, at 0 K", "program": "dft", "known_error": "In our tests against measurements, in r²SCAN, electronic permittivities of main-group and closed-shell compounds were typically 4% too high (65 crystals), and static ones under 20 were 4% off (85, mostly measured at room temperature)."}, "notes": ["The indices and the reflectance, at normal incidence, hold well below the gap and above the vibrations, and the polarisability is by Clausius and Mossotti's relation. A single permittivity is a mean over directions, and the single index and the reflectance follow from the mean electronic permittivity. The principal indices are listed lowest first, and the birefringence is their spread.", "Tensors have x along a and y in the plane of a and b, and a Born tensor is that of the atom at its site's listed position, with a row for each direction of the field.", "The listed frequencies are harmonic, at Γ and transverse, with each degenerate set given once. Stability away from Γ wasn't calculated.", "The remaining notes are on the crystal's structure and ground state.", "The gap of a halide in r²SCAN is typically 25 to 35% too narrow, by our tests."], "caution": "The crystal's structure or ground state is in some doubt; see the notes after the results.", "structure": {"origin_choice": 2, "cell": {"a": 5.158, "c": 10.73}, "sites": [["Li", "4a", 0, 0.25, 0.125], ["Y", "4b", 0, 0.25, 0.625], ["F", "16f", 0.1638, 0.0305, 0.794]], "relaxed_in": "r²SCAN", "starting_structure": "a calculated one from the Materials Project"}, "values": {"static_permittivity": 7.73, "electronic_permittivity": 2.24, "ionic_permittivity": 5.49, "refractive_index": 1.5, "principal_refractive_indices": [1.488, 1.488, 1.518], "birefringence": 0.03, "reflectance_below_the_gap": 0.04, "electronic_polarisability_Å3_per_formula_unit": 5.0, "static_permittivity_tensor": [[7.69, 0, 0], [0, 7.69, 0], [0, 0, 7.81]], "electronic_permittivity_tensor": [[2.22, 0, 0], [0, 2.22, 0], [0, 0, 2.3]], "born_charges_e": [{"site": "Li", "mean": 1.1, "tensor": [[1.15, 0.01, 0], [-0.01, 1.15, 0], [0, 0, 0.98]]}, {"site": "Y", "mean": 3.55, "tensor": [[3.4, -0.02, 0], [0.02, 3.4, 0], [0, 0, 3.86]]}, {"site": "F", "mean": -1.16, "tensor": [[-1.25, -0.14, -0.36], [-0.14, -1.03, 0.14], [-0.33, 0.11, -1.21]]}], "infrared_active_frequencies_cm-1": [142, 201, 253, 293, 327, 364, 370, 450], "permittivity_that_each_adds": [1.73, 0.7, 0.47, 0.61, 0.72, 0.67, 0.0, 0.59], "other_optical_frequencies_cm-1": [151, 151, 176, 198, 237, 243, 262, 323, 329, 358, 371, 377, 429, 436, 448, 473], "highest_polar_longitudinal_frequency_cm-1": 587}, "measured": ["Measured: highest zone-centre phonon 447 cm⁻¹ (Raman).", "Measured: refractive index 1.477 (single crystal, at 633 nm).", "Measured: refractive index 1.448 (at 1053 nm)."], "ground_state": {"method": "r²SCAN", "program": "dft", "energy_above_hull_meV_per_atom": 0, "magnetic_order": "none"}, "notes_on_the_results": {"notes": ["Of the 5.49 that the ions add to the mean permittivity, 1.73 comes from the vibration at 142 cm⁻¹ (kinetic energy 89% F), 0.72 from that at 327 cm⁻¹ (77% F and 22% Y) and 0.70 from that at 201 cm⁻¹ (83% F and 11% Li). The polar vibrations' mean frequency, weighted by what each adds and taken over inverse squares, is 203 cm⁻¹.", "The lowest optical vibration's kinetic energy is 89% F, and the highest one's 67% Li and 33% F.", "The structure's symmetry forbids piezoelectricity.", "The remaining notes are on the crystal's structure and ground state.", "The crystal's relaxation began in space group C2/c with 12 atoms in the primitive cell, and ended within 0.03 Å of the higher symmetry of space group I4_1/a.", "Learned potentials relaxed some other structures of this formula and put them higher, and DFT didn't calculate them, so one may still be lower."]}, "run_times": {"this_property": ["r²SCAN DFPT Γ-point phonons, permittivity and Born charges with their ground state (12 atoms, 75 k-points, further k-points of its own for the field's response): 26 s on 16 vCPUs (Intel Xeon)."]}}